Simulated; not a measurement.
{"formula": "Sc12MgAl3", "space_group": "P4/mmm", "property": "magnetic moments under pressure", "method": {"name": "r²SCAN, from cells of slightly less and more volume with the shape and atoms relaxed, at 0 K", "program": "dft", "known_error": "In our tests of r²SCAN on three strongly magnetic metals, the net moment's fall with pressure was within 12% of the measured one in two of them, but three times too small in YFe₂, and in 29 crystals whose d ln m/d ln V was 1 or more, another meta-GGA found no magnetic order in half, and typically differed by a factor of two in the rest."}, "notes": ["The remaining notes are on the crystal's structure and ground state.", "r²SCAN can give a metal moments that are too large, or that the real one lacks, and can choose the wrong order."], "caution": "The crystal's structure or ground state is in some doubt; see the notes after the results.", "structure": {"cell": {"a": 4.467, "c": 18.04}, "sites": [["Sc", "1a", 0, 0, 0], ["Sc", "1b", 0, 0, 0.5], ["Sc", "2g", 0, 0, 0.2548], ["Sc", "4i", 0, 0.5, 0.1339], ["Sc", "4i", 0, 0.5, 0.3777], ["Mg", "1c", 0.5, 0.5, 0], ["Al", "1d", 0.5, 0.5, 0.5], ["Al", "2h", 0.5, 0.5, 0.2542]], "relaxed_in": "r²SCAN", "starting_structure": "a calculated one from the Alexandria database"}, "values": {"log_moment_slope_with_log_volume": 0.58, "hydrostatic_bulk_modulus_GPa": 61.5}, "ground_state": {"method": "r²SCAN", "program": "dft", "energy_above_hull_meV_per_atom": 42, "magnetic_order": "ferromagnetic", "kind_of_order_is_decided_in_this_method": false}, "notes_on_the_results": {"notes": ["With 2% less and more volume (steps of 0.02 in ln V), and the shape and atoms relaxed, in the same magnetic order, the pressure changes by +1.27 and −1.19 GPa, which is a bulk modulus of 61.5 GPa. Each 1% of volume changes a by 0.34% and c by 0.32%.", "The integral of the spin density's size, which is 0.46 μB per atom, changes by −1.24% when squeezed and by +1.08% when stretched, so d ln m/d ln V is 0.58. The net moment changes by −0.069 and +0.056 μB per formula unit.", "The remaining notes are on the crystal's structure and ground state.", "The magnetic order is undecided, since the lowest states are too close to rank with confidence."]}, "run_times": {"this_property": ["r²SCAN relaxation in a fixed cell, 5 runs (16 atoms, 256 k-points, spin-polarised): from 20 s (1 step) to 67 s (4 steps) on 16 vCPUs, summing to 4.2 min."]}}